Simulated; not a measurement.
{"formula": "RbTlRhF6", "space_group": "P312", "property": "a calculation that gave no result", "of": {"calculation": "a fit to the energies of spin orders", "settings": {"transition": "Néel"}}, "method": {"name": "a fit to the energies of spin orders, for the crystal as relaxed in r²SCAN", "program": "The DFT code for the ground state"}, "notes": ["The remaining notes are on the crystal's structure and ground state.", "The magnetic orders were compared without spin–orbit coupling, which is strong on Rh, and can change which is lowest.", "r²SCAN can choose the wrong magnetic order, or give one to a crystal that really has none."], "caution": "Some of these results are doubtful; see the notes after them.", "structure": {"cell": {"a": 6.218, "c": 5.373}, "sites": [["Rb", "1a", 0, 0, 0], ["Tl", "1d", "1/3", "2/3", 0.5], ["Rh", "1f", "2/3", "1/3", 0.5], ["F", "6l", 0.408, 0.0761, 0.7022]], "relaxed_in": "r²SCAN", "starting_structure": "a calculated one from the Alexandria database"}, "ground_state": {"method": "r²SCAN", "program": "dft", "energy_above_hull_meV_per_atom": 65, "magnetic_order": "antiferromagnetic"}, "notes_on_the_results": {"notes": ["Those differ slightly, which adds to the error of any difference between the runs, and can by itself fail a check.", "The calculation in r²SCAN gave no ordering temperature. The couplings were to be fitted to the energies of collinear orders. 14 runs were made, in cells of up to 36 atoms, of which 6 are left out, for moments that changed their sizes or directions. The k-meshes have 24 to 75 points. That leaves too few to fix the couplings, so there are no values. Spins that turn over or change size with their order don't follow a Heisenberg model.", "The remaining notes are on the crystal's structure and ground state.", "Without a U, the gap in r²SCAN of a compound with moments on an open d shell can be several times too narrow."]}, "run_times": {"this_calculation": ["r²SCAN single point, 2 runs (18 atoms, 75 k-points, spin-polarised): 45 to 50 s each on 4 vCPUs (Intel Xeon).", "r²SCAN single point, 15 runs (spin-polarised): from 15 s (18 atoms, 48 k-points) to 60 s (36 atoms, 36 k-points) on 16 vCPUs (Intel Xeon), summing to 8.2 min.", "r²SCAN single point (36 atoms, 36 k-points, spin-polarised): 2.1 min on 16 vCPUs (Intel Xeon).", "Together these used 2.9 vCPU-hours."]}}